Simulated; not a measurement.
{"formula": "In2SnSb3", "space_group": "Cc", "property": "relaxed structure and formation energy", "method": {"name": "r²SCAN+rVV10", "program": "dft"}, "notes": ["A learned potential took the relaxation's first steps, and DFT finished it. No distortion of lower symmetry was looked for, except any that an order of spins or orbitals brings, so the crystal may be unstable against one.", "The values with spin–orbit coupling rest on a further run, with no atom moved. All the others leave it out.", "The hull is built from a list of measured and predicted phases of these elements, in the same method. Most of those were relaxed by a learned potential and then loosely by DFT, which in a few left the potential's cell as it was.", "The states at the Fermi level are averaged over about 0.1 eV.", "A label such as In1 counts that element's sites, in the structure's order.", "The formation energy is relative to fcc In, grey Sn and rhombohedral Sb.", "Our list of phases has no other structure of this formula, so none was compared."], "structure": {"cell": {"a": 7.862, "b": 13.83, "c": 8.484, "beta": 111.82}, "sites": [["In", "4a", 0, 0.0761, 0], ["In", "4a", 0.0091, 0.2526, 0.5049], ["Sn", "4a", -0.0073, 0.4052, 0.9844], ["Sb", "4a", 0.3892, 0.0759, 0.1161], ["Sb", "4a", 0.3956, 0.2597, 0.6456], ["Sb", "4a", 0.3841, 0.4114, 0.1364]], "relaxed_in": "r²SCAN+rVV10", "before_relaxation": {"source": "a calculated one from the Alexandria database", "space_group": "Cc", "cell": {"a": 8.122, "b": 14.102, "c": 8.446, "beta": 109.52}, "sites": [["In", "4a", 0, 0.0817, 0], ["In", "4a", 0.0018, 0.2497, 0.4985], ["Sn", "4a", 0.001, 0.4136, 0.9948], ["Sb", "4a", 0.378, 0.0828, 0.1216], ["Sb", "4a", 0.3797, 0.2533, 0.6331], ["Sb", "4a", 0.3825, 0.4157, 0.1342]]}}, "values": {"formation_energy_eV_per_atom": -0.032, "energy_above_hull_meV_per_atom": 107, "cohesive_energy_eV_per_atom": 2.89, "band_gap_eV": 0.0, "states_at_fermi_level_per_eV_per_atom": 0.33, "unenhanced_sommerfeld_coefficient_mJ_per_K2_per_mol_of_atoms": 0.79, "density_g_per_cm3": 5.53, "volume_Å3_per_atom": 35.68, "magnetic_order": "none", "formation_energy_with_spin_orbit_eV_per_atom": -0.032, "band_gap_with_spin_orbit_eV": 0.0, "states_at_fermi_level_with_spin_orbit_per_eV_per_atom": 0.34, "dimensions_of_bonding": 3, "is_polar": true, "nearest_neighbours_Å": {"In–Sb": 2.82, "Sn–Sb": 2.86}, "neighbours": {"In1": "4 Sb (1 at 2.84, 2 at 2.85 and 1 at 2.88 Å) [tetrahedron, angles 104 to 117°]", "In2": "4 Sb at 2.82 to 2.86 Å [tetrahedron, angles 106 to 113°]", "Sn": "4 Sb (2 at 2.86, 1 at 2.90 and 1 at 2.93 Å) [tetrahedron, angles 102 to 124°]", "Sb1": "2 In at 2.84 Å and 2 Sn at 2.86 and 2.93 Å", "Sb2": "3 In (1 at 2.82 and 2 at 2.85 Å) and 1 Sn at 2.90 Å", "Sb3": "3 In (1 at 2.85, 1 at 2.86 and 1 at 2.88 Å) and 1 Sn at 2.86 Å"}, "lowest_mixture_of_other_formulas": [{"formula": "InSb", "space_group": "F-43m", "share_of_atoms": 0.667, "formation_energy_eV_per_atom": -0.201, "structure_is_from": "the Materials Project"}, {"formula": "SnSb", "space_group": "C2/m", "share_of_atoms": 0.333, "formation_energy_eV_per_atom": -0.014, "structure_is_by_analogy": true}], "energy_above_that_mixture_meV_per_atom": 107}, "notes_on_the_results": {"notes": ["No moments survive from a start with parallel spins."], "on_the_method": {"known_error": "On compounds with a large volume per atom in our tests, it missed measured formation enthalpies by 0.06 eV per atom and volumes by 1.7% on average. Its competing phases and elements may have used any of our builds. Put on one zero, their energies agreed within 0.13 meV per atom in nine of ten, but about one magnetic run in fifty ended in another state."}}, "run_times": {"relaxation_and_ground_state": ["The learned potential PET-MAD, first guess at the structure, which DFT may not use (12 atoms): 8 s on 4 vCPUs (AMD EPYC).", "r²SCAN+rVV10 single point (12 atoms, 3×3×3 k-mesh, spin-polarised): 34 s on 4 vCPUs (Intel Xeon).", "r²SCAN+rVV10 single point, 2 runs (12 atoms, 90 k-points, light settings): 7 s and 13 s (spin-polarised) on 16 vCPUs (Intel Xeon).", "r²SCAN+rVV10 relaxation, 2 runs (12 atoms): 56 s (100 k-points, 9 steps) and 80 s (240 k-points, 5 steps) on 16 vCPUs (Intel Xeon).", "r²SCAN+rVV10 single point with band energies (12 atoms, 108 k-points, bands at 196 k-points): 53 s on 16 vCPUs (Intel Xeon).", "r²SCAN+rVV10 single point with density of states (12 atoms, 60 k-points, 480-point k-mesh for the density of states): 20 s on 16 vCPUs (Intel Xeon).", "r²SCAN+rVV10+SOC single point with density of states (12 atoms, 60 k-points, 480-point k-mesh for the density of states): 2.0 min on 16 vCPUs (Intel Xeon).", "Together these used 95 vCPU-minutes."]}}